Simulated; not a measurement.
{"formula": "TaW", "space_group": "Pm-3m", "property": "dilute substitutional solute", "of": {"solute": "Mn"}, "method": {"name": "r²SCAN supercell, relaxed in a fixed cell and corrected for its strain", "program": "dft", "known_error": "In pure non-magnetic metals, plain r²SCAN missed 22 measured heats of solution by 0.13 eV on average and up to 0.5, 32 changes of volume by 0.6 Å³ and up to 3.8, with transition metals' the worst, and 18 bindings with a vacancy by 0.07 eV and up to 0.2, and all three heats at saturation were 0.3 to 0.7 eV too high; no compound was checked."}, "notes": ["One atom of Mn took the place of one of W or Ta in a supercell of 54 atoms that repeats every 9.7 Å, and the atoms were relaxed in the fixed cell. Each of two unlike sites was calculated.", "The values leave out spin–orbit coupling."], "values": {"replaces": "W", "heat_of_solution_from_its_element_eV": 0.17, "chemical_potential_of_the_replaced_atom_for_that_heat_from_its_element_eV": -0.18, "heat_of_solution_at_saturation_eV": 0.4, "change_of_volume_Å3_per_solute_atom": -2.0, "solute_moment_μB": 2.9}, "structure": {"cell": {"a": 3.227}, "sites": [["Ta", "1a", 0, 0, 0], ["W", "1b", 0.5, 0.5, 0.5]], "relaxed_in": "r²SCAN", "starting_structure": "a calculated one from the Open Quantum Materials Database"}, "ground_state": {"method": "r²SCAN", "program": "dft", "energy_above_hull_meV_per_atom": 9, "magnetic_order": "none"}, "notes_on_the_results": {"notes": ["Its heat of solution on W is 0.17 eV, counted from antiferromagnetic δ-Mn (space group Im-3m, lower in r²SCAN than its usual form). That is for the growth of the host that favours the solute most, with a chemical potential, counted from the element at 0 K, of −0.18 eV for W, in equilibrium with solid Ta₂W from Alexandria and solid Ta₄W₅ (structure by analogy). The heat would be 1.10 eV on Ta, in the growth that favours each. At saturation the heat on W is 0.40 eV, with chemical potentials, counted from the elements at 0 K, of −0.23 eV for Mn and −0.18 eV for W, in equilibrium with solid Ta₂W from Alexandria, solid Ta₄W₅ (structure by analogy) and solid TaMn (structure by analogy). That heat depends on how stable solid Ta₂W, solid Ta₄W₅ and solid TaMn really are, for which only a predicted structure was used. The higher the heat at saturation, the less dissolves.", "With the Mn on W, relaxing moves the nearest atoms: 8 Ta by 0.01 Å outwards; 6 W by 0.03 Å inwards. The Mn stays on the site, and as nearest neighbours has 8 Ta at 2.80 Å and 6 W at 3.20 Å. By the cell's stress and the host's bulk modulus, each atom of Mn would shrink the crystal by 2.0 Å³, or 12% of a mean atom's volume. The Mn has a moment of 2.85 μB. A real solute's may fluctuate or be screened, which this calculation can't show, and its size and heat depend on it. The cell has a net moment of 1.78 μB, along the solute's.", "On Ta the Mn would change the volume by −6.2 Å³, has a moment of 1.71 μB, and has 8 W at 2.75 Å and 6 Ta at 3.21 Å.", "No site between the atoms was calculated. Each cell was relaxed again after the Mn had been pushed 0.3 Å off its place, so that no symmetry could hold it. That gained no more than 0.02 eV. A lower form may still have been missed. Zero-point motion and the entropy of vibrations are left out.", "The remaining notes are on the crystal's structure and ground state.", "The crystal lies 9 meV per atom above another structure of this formula, one from OQMD in space group Imma."]}, "run_times": {"this_property": ["Choice of a supercell: 4 s on 16 vCPUs (AMD EPYC).", "r²SCAN single point, 3 runs (2 atoms, 6,912 k-points): 8 to 10 s each on 4 vCPUs (Intel Xeon), summing to 28 s.", "r²SCAN single point, 4 runs (54 atoms, spin-polarised): from 15 s (3×3×3 k-mesh) to 87 s (256 k-points) on 16 vCPUs, summing to 4.3 min.", "r²SCAN relaxation in a fixed cell, 8 runs (54 atoms, 3×3×3 k-mesh): from 16 s (3 steps) to 8.9 min (spin-polarised, 5 steps) on 16 vCPUs, summing to 20 min.", "Together these used 6.6 vCPU-hours.", "Its runs, timed or not, include those on the perfect crystal, but not any shared ones behind its elements' energies and its competing phases."]}}